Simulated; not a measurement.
{"formula": "CsCdMoF6", "space_group": "Imma", "property": "relaxed structure and formation energy", "method": {"name": "r²SCAN+U (U = 2.7 eV on Mo)", "program": "dft", "known_error": "On oxides and halides with a U in our tests, it missed measured formation enthalpies by 0.03 eV per atom and volumes by 1% on average. Its competing phases and elements may have used any of our builds. Put on one zero, their energies agreed within 0.13 meV per atom in nine of ten, but about one magnetic run in fifty ended in another state."}, "notes": ["The hull is built from a list of measured and predicted phases of these elements, in the same method. Most of those were relaxed by a learned potential and then loosely by DFT, which in a few left the potential's cell as it was.", "The energies of the metals with a U, and of O₂, F₂ and Cl₂, each have a shift that is fitted to measured formation enthalpies.", "In our tests on fluorides of Cr and Co, the method favoured the metal's higher valence by about 0.2 eV per metal atom, which bears on the energy above the hull.", "A label such as F1 counts that element's sites, in the structure's order.", "The formation energy is relative to bcc Cs, hcp Cd, Mo's fitted energy and F₂'s fitted energy.", "Our list of phases has no other structure of this formula, so none was compared.", "The gap in r²SCAN+U may be too narrow, but a U on Mo or W can also open a gap in a crystal that is really a metal.", "r²SCAN+U can choose the wrong magnetic order, or give one to a crystal that really has none."], "values": {"formation_energy_eV_per_atom": -2.772, "energy_above_hull_meV_per_atom": 18, "band_gap_eV": 3.27, "gap_is_direct": true, "least_direct_gap_eV": 3.27, "density_g_per_cm3": 4.44, "volume_Å3_per_atom": 18.9, "magnetic_order": "antiferromagnetic", "kind_of_order_is_decided_in_this_method": true, "net_moment_μB_per_formula_unit": 0.0, "dimensions_of_bonding": 3, "is_polar": false, "nearest_neighbours_Å": {"Mo–F": 2.05, "Cd–F": 2.18, "Cs–F": 3.11}, "neighbours": {"Cs": "6 F (1 at 3.11, 4 at 3.28 and 1 at 3.59 Å) [12 more F at 3.95 to 3.96 Å]", "Cd": "6 F (2 at 2.18 and 4 at 2.24 Å) [CdF₆ octahedron, angles 83 to 97°]", "Mo": "6 F (4 at 2.05 and 2 at 2.08 Å) [MoF₆ octahedron, angles 85 to 95°]", "F1": "2 Cd at 2.18 Å (127° apart) and 1 Cs at 3.11 Å", "F2": "2 Mo at 2.08 Å (141° apart) and 1 Cs at 3.59 Å", "F3": "1 Mo at 2.05 Å, 1 Cd at 2.24 Å (Mo–F–Cd 132°) and 1 Cs at 3.28 Å"}, "shortest_distances_of_other_pairs_Å": {"Cd–Cd": 3.9, "Mo–Mo": 3.91, "Cd–Mo": 3.92}, "lowest_mixture_of_other_formulas": [{"formula": "CsMoF4", "space_group": "P2_1/c", "share_of_atoms": 0.667, "formation_energy_eV_per_atom": -2.93, "structure_is_from": "Alexandria"}, {"formula": "CdF2", "space_group": "Fm-3m", "share_of_atoms": 0.333, "formation_energy_eV_per_atom": -2.509, "structure_is_from": "the Materials Project"}], "energy_above_that_mixture_meV_per_atom": 18}, "structure": {"cell": {"a": 7.802, "b": 7.828, "c": 11.139}, "sites": [["Cs", "4e", 0, 0.25, 0.6156], ["Cd", "4c", 0.25, 0.25, 0.25], ["Mo", "4a", 0, 0, 0], ["F", "4e", 0, 0.25, 0.3366], ["F", "4e", 0, 0.25, 0.9381], ["F", "16j", 0.1918, 0.0355, 0.1234]], "relaxed_in": "r²SCAN+U (U = 2.7 eV on Mo)", "before_relaxation": {"source": "a calculated one from the Alexandria database", "space_group": "Imma", "cell": {"a": 7.923, "b": 8.019, "c": 11.398}, "sites": [["Cs", "4e", 0, 0.25, 0.6103], ["Cd", "4c", 0.25, 0.25, 0.25], ["Mo", "4a", 0, 0, 0], ["F", "4e", 0, 0.25, 0.3361], ["F", "4e", 0, 0.25, 0.9424], ["F", "16j", 0.1922, 0.0373, 0.1229]]}}, "notes_on_the_results": {"notes": ["DFT reaches this structure both by itself and after a learned potential has taken the relaxation's first steps. No distortion of lower symmetry was looked for, except any that an order of spins or orbitals brings, so the crystal may be unstable against one.", "The lowest orders that were compared lie within 1 meV per magnetic atom of each other, so in this method the crystal would order only below about 10 K, if at all, unless other pairs of spins couple more strongly.", "Through its 6 F, Cd shares corners with 2 Cd (Cd–F–Cd 127°) and 4 Mo. Through its 6 F, Mo shares corners with 4 Cd and 2 Mo (Mo–F–Mo 141°). That count leaves out Cs.", "Occupations of the d shells' natural orbitals, out of 1 for each spin, with U = 2.7 eV on Mo: Mo, majority 0.98 × 3, 0.24, 0.22 and minority 0.21, 0.19, 0.10, 0.09, 0.08.", "The band gap is direct, at Γ. The valence bands are as high at the zone-boundary point k = (0, 0.5, 0.5), to within 0.01 eV. Here k is in the reciprocal axes of the conventional cell."]}, "run_times": {"relaxation_and_ground_state": ["The learned potential PET-MAD, first guess at the structure, which DFT may not use (18 atoms): 17 s on 4 vCPUs (Intel Xeon).", "r²SCAN+U single point, 6 runs (18 atoms): from 10 s (3×3×3 k-mesh, light settings) to 25 s (3×3×3 k-mesh, spin-polarised, light settings) on 4 vCPUs (Intel Xeon), summing to 1.9 min.", "r²SCAN+U single point, 7 runs (spin-polarised): from 6 s (36 atoms, 16 k-points, light settings) to 23 s (18 atoms, 5×5×5 k-mesh) on 16 vCPUs, summing to 94 s.", "r²SCAN+U relaxation, 2 runs (18 atoms, spin-polarised): 12 s (16 k-points, 5 steps) and 17 s (3×3×3 k-mesh, 8 steps) on 16 vCPUs (Intel Xeon).", "r²SCAN+U single point with band energies, 2 runs (18 atoms, 5×5×5 k-mesh, spin-polarised): 28 s (bands at 32 k-points) and 37 s (bands at 90 k-points) on 16 vCPUs (Intel Xeon).", "Together these used 59 vCPU-minutes."]}}